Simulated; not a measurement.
{"formula": "Rb2BiMoO4(PO4)", "space_group": "Ibca", "property": "refractive index and optical absorption", "method": {"name": "r²SCAN by independent particles, moved to HSE06's gap, without excitons, local fields, phonons or spin–orbit coupling", "program": "dft", "known_error": "In our tests on 54 crystals with direct gaps over 1.2 eV, it missed the refractive index measured below the gap by 3% on average, while Abbe numbers were about a quarter too high, and absorption near the edge was often only half the measured."}, "notes": ["If p, d or f levels of Bi form a band edge, spin–orbit coupling mixes them, which can brighten a weak or forbidden transition, though not one that parity forbids.", "The onsets share the error of HSE06's gap. In our tests on 35 oxides of early transition metals to which it gave over 4 eV, HSE06's gap was always wider than the measured one, mostly an edge of absorption, by 1.0 eV on average.", "Coordinates of k are in the reciprocal axes of the conventional cell.", "The remaining notes are on the crystal's structure and ground state.", "With spin–orbit coupling a gap in r²SCAN is usually too narrow, so it needn't be nearer the real one than the gap without."], "caution": "Some of these results are doubtful; see the notes after them.", "values": {"refractive_index_at_long_wavelengths": 1.82, "electronic_permittivity": 3.3, "refractive_index_at_589_nm": 1.85, "refractive_index_at_589_nm_by_polarisation": {"along a": 1.84, "along b": 1.87, "along c": 1.85}, "birefringence_at_long_wavelengths": 0.029, "birefringence_at_589_nm": 0.029, "abbe_number": 31, "onset_of_direct_absorption_at_1_per_μm_eV": 4.91, "onset_above_band_gap_eV": 0.17, "onset_of_direct_absorption_at_10_per_μm_eV": 4.94, "direct_absorption_at_589_nm_per_μm": 0, "efficiency_of_an_ideal_solar_cell_0.5_μm_thick_by_direct_absorption_percent": 0.0}, "structure": {"cell": {"a": 7.096, "b": 12.512, "c": 20.505}, "sites": [["Rb", "16f", 0.0352, 0.0829, 0.1572], ["Bi", "8d", 0.25, 0.3313, 0], ["Mo", "8e", 0, 0.25, 0.3371], ["P", "8d", 0.25, 0.0728, 0], ["O", "16f", 0.0604, 0.1397, 0.7885], ["O", "16f", 0.0814, 0.15, 0.0101], ["O", "16f", 0.2012, 0.2175, 0.3859], ["O", "16f", 0.224, 0.0008, 0.5594]], "relaxed_in": "r²SCAN", "starting_structure": "a calculated one from the Materials Project"}, "ground_state": {"method": "r²SCAN", "program": "dft", "energy_above_hull_meV_per_atom": 0, "magnetic_order": "none"}, "notes_on_the_results": {"notes": ["Every transition is moved up by 0.87 eV, which makes the least direct gap 4.91 eV, as in HSE06. The band gap in HSE06 is 4.75 eV, and without phonons nothing is absorbed between the two.", "The transition across r²SCAN's least direct gap, at the zone-boundary point k = (0, 0, 1), is weak: its Kane energy 2|p|²/m is 0.65 eV, as a mean over polarisations (2.0 along a, 0.00 along b and 0.00 along c). The first transition at that point whose mean Kane energy is 1 eV or more lies 1.13 eV higher. But absorption is strong just above that gap, so the transition across the least direct gap doesn't describe the edge.", "The polarisations' onsets lie close together: their spread, from where one reaches 1 per μm to where all do, is 0.07 eV.", "Up to 12 eV, the mean ε₂, smoothed by 0.1 eV, has peaks of 1.0 at 5.1 eV, 4.1 at 6.3 eV, 4.1 at 8.2 eV and 2.3 at 10.7 eV.", "Spin–orbit coupling, which is left out, narrows the least direct gap by 0.35 eV, and may move the onsets by as much.", "The remaining notes are on the crystal's structure and ground state.", "The ground state's band edges weren't searched for again with spin–orbit coupling, so its gap with that may be too wide.", "Without spin–orbit coupling, a wide gap in r²SCAN of an oxide of Bi is typically within about 10% of the measured edge of absorption."]}, "run_times": {"this_property": ["HSE06 single point with band energies (52 atoms, 9 k-points, bands at 6 k-points): 75 s on 32 vCPUs (Intel Xeon).", "r²SCAN single point with independent-particle optics (52 atoms, 24 k-points, 12-point k-mesh for the optics, 401 bands, k·p interpolation between the k-points): 3.1 min on 16 vCPUs (Intel Xeon).", "r²SCAN single point with independent-particle optics (52 atoms, 24 k-points, 1 k-point for the optics, 118 empty bands): 91 s on 16 vCPUs (Intel Xeon).", "Together these used 1.9 vCPU-hours."]}}